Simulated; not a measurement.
{"formula": "HgCdS2", "space_group": "Pna2_1", "property": "point defect", "of": {"defect": "Co on Cd's site"}, "method": {"name": "r²SCAN+rVV10 supercell at one k-point, searched from several starting structures in PBEsol, corrected for its size, and set against HSE06's band edges", "program": "VASP 6.6.1, with our DFT code for the band edges and the permittivity, and pydefect 0.10.1 for the correction", "known_error": "Twenty-nine levels of Ti to Cu, nearly all in tetrahedral semiconductors, were 0.2 eV from measured ones on average, but both in gaps of over 3.5 eV were 0.8 too high; formation energies were 0.5 eV off for Schottky and Frenkel pairs, nearly all in halides, and a like calculation of neutral oxygen vacancies was 0.8 eV off."}, "notes": ["Charges from +3 to −3 were calculated, in a supercell of 48 atoms whose images lie 9.9 Å apart. There, at one mean-value k-point, away from Γ, VASP relaxed 37 defect structures with PBEsol, and then, with r²SCAN+rVV10, the best at each charge that the defect held. A relaxation stops, often at its first step in the second functional, once it is predicted to gain under 4 meV more in the first or 8 meV in the second, and that gain is counted. One that runs out of steps may have up to 50 meV left. The size correction (after Kumagai and Oba) uses a static permittivity of 12.5 to 13.8 by axis.", "Where Co has a partly filled d or f shell, its levels are less sure, since r²SCAN misplaces such a shell.", "The remaining notes are on the crystal's structure and ground state.", "Without spin–orbit coupling, a narrow gap in r²SCAN+rVV10 of a compound of Sb, Te, Hg or Tl can be too wide as well as too narrow."], "caution": "Some of these results are doubtful; see the notes after them.", "values": {"host_band_gap_eV": 1.32, "stable_charges": [1, 0], "transition_levels": [{"charges": "+1/0", "above_valence_band_eV": 0.13, "below_conduction_band_eV": 1.2}], "formation_energy_with_fermi_level_at_valence_band_top_eV": {"+3": 0.69, "+2": 0.28, "+1": 0.12, "0": 0.25, "-1": 2.22}, "formation_energy_with_fermi_level_in_mid_gap_eV": 0.25, "growth_for_these_energies": {"favours_the_defect": "most", "chemical_potentials_from_elements_at_0_K_eV": {"Co": -0.66, "Cd": -1.09}, "in_equilibrium_with": ["the phases into which the crystal would decompose, in its place", "elemental Hg", "solid CdS from the Materials Project", "solid HgS from the Materials Project", "solid Co₃S₄ from the Materials Project"]}, "unpaired_electrons": {"+1": 4, "0": 3}}, "structure": {"cell": {"a": 7.2, "b": 8.304, "c": 6.777}, "sites": [["Hg", "4a", 0.0834, 0.1245, 0], ["Cd", "4a", 0.0838, 0.6245, 0.0002], ["S", "4a", 0.0821, 0.6237, 0.6261], ["S", "4a", 0.0844, 0.1269, 0.6224]], "relaxed_in": "r²SCAN+rVV10", "starting_structure": "a calculated one from the Alexandria database"}, "ground_state": {"method": "r²SCAN+rVV10", "program": "our DFT code", "energy_above_hull_meV_per_atom": 25, "magnetic_order": "none"}, "notes_on_the_results": {"notes": ["Aligned by the mean electrostatic potential, HSE06's valence-band top lies 0.35 eV below r²SCAN+rVV10's, and its conduction-band bottom 0.29 eV above r²SCAN+rVV10's, whose gap is 0.69 eV with the supercell's settings. These values leave out spin–orbit coupling, which narrows the ground state's gap by 0.03 eV. Unless it is said below, a deep level stays put while those edges move, so its depth changes by that edge's shift.", "At a charge of +1, with four unpaired electrons and 74% of the atoms' spin on one Co, it has 4 S at 2.26 Å, where Cd had 4 S at 2.53 Å. At a charge of 0, with three unpaired electrons and 88% of the atoms' spin on one Co, it has 4 S at 2.30 Å, where Cd had 4 S at 2.53 Å.", "These energies put the crystal 25 meV per atom above its competing phases of other formulas, which is within the functional's error, so it is taken as level with them, which narrows the chemical potentials' range or fixes them.", "With the Fermi level at the valence-band top, the formation energy is 8.00 eV at a charge of −3. By these runs that charge is never stable, and in a larger cell the defect may not keep it.", "At a charge of +3 and +2, where it isn't stable, the last carriers may be the band's own, which only so small a cell holds near the defect. The level (+1/0) lies inside r²SCAN's own valence band, and would leave the gap if it moved with that edge to HSE06's. Only the nearest neighbours are listed, so longer bonds may be left out."]}, "run_times": {"this_property": ["Our DFT code, r²SCAN single point, 2 runs (16 atoms): 27 s (36 k-points) and 38 s (96 k-points) on 4 vCPUs (AMD EPYC).", "Our DFT code, r²SCAN single point with band energies (16 atoms, 72 k-points, bands at 93 k-points): 34 s on 16 vCPUs (AMD EPYC).", "Our DFT code, r²SCAN single point with band energies (16 atoms, 72 k-points, bands at 4 k-points): 43 s on 4 vCPUs (AMD EPYC).", "Our DFT code, HSE06 single point (16 atoms, 54 k-points): 2.0 min on 32 vCPUs (AMD EPYC).", "Our DFT code, r²SCAN single point with band energies (16 atoms, 54 k-points, bands at 4 k-points): 18 s on 4 vCPUs (AMD EPYC).", "Our DFT code, r²SCAN DFPT Γ-point phonons, permittivity and Born charges with their ground state (16 atoms, 96 k-points, further k-points of its own for the field's response): 5.4 min on 16 vCPUs (AMD EPYC).", "pydefect, finite-size charge corrections, 43 runs: 2 to 4 s each on 4 vCPUs, summing to 2.0 min.", "Its runs, timed or not, include those on the perfect crystal, and any on an element, but not those behind its hull of competing phases."]}}